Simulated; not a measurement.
{"what": "the Cl 2p, Si 2p, Mo 3d and O 1s XPS lines at a defect", "defect": "Cl in place of O", "place": "2.0 Å from the electrode's outer plane at interface 1", "stack": "amorphous SiO₂ between Mo(110) electrodes with 1.8 more O per nm²", "series": ["XPS lines: Impurities in place of O at interface 1, in a stack of amorphous SiO₂ between Mo(110) electrodes with 1.8 more O per nm², by the element"], "model": "The clean cell has 210 atoms and an area of 112 Å², with sides of 10.3 and 10.9 Å. It repeats the electrode and the oxide with no vacuum, so it's a shorted capacitor with two interfaces, whose outer planes of metal are 19.5 Å apart. The electrode is 5 atomic planes of bcc Mo(110). It has r²SCAN's lattice. The oxide has 2 O atoms beyond its formula for each interface. The learned potential PET-MAD melted the oxide and cooled it over 19 ps to its bulk's density, with springs that kept the electrode whole, the silica fully bonded and the layers from mixing. r²SCAN took the lowest of 2 such stacks, tried 14 local disturbances on it (none of the last round lowered it by over 0.06 eV), and relaxed its atoms and period. It is one model, and a real interface has many structures. A barrier comes from a straight line through the oxide's inner potentials, extended towards the metal, though in a glass they can bend. ", "method": "XPS binding energies by ΔSCF in VASP 6.6.1, with plane waves to 420 eV and PAW potentials, in the meta-GGA r²SCAN, the meta-GGA LAK and the GGA PBEsol, each self-consistent. A binding energy is the total energy with one core electron taken from one atom, less the ground state's, with the atoms held. The valence electrons relax about the hole. The hole is spherical and has no spin, and the other core electrons are frozen, so there are no multiplets, spin–orbit splittings, satellites or widths. The structures were relaxed beforehand in our DFT code's r²SCAN. The runs have the one k-point (¼, ¼, 0), 0.2 eV of Gaussian smearing and no spin. The electron goes to the Fermi level, so the cell stays neutral. The hole's periodic images are removed by this study's own model of a Gaussian charge between grounded plates, with the oxide's calculated optical permittivity. The metal's electrons screen the hole, partly on its own atom, whose gain is counted in the bands within about 1 eV of the Fermi level. Holes are made only in the metal and within about 5.5 Å of it, since in so small a cell a further one and its images can pull the oxide's conduction band down to the Fermi level. The defect has the lowest form that a search found near its site, from starts that were built by rule or proposed by learned potentials. It's named as it was built, and its bonds show what it became. Only a few of the added and near atoms have a hole. Most near ones were picked for a bond to an added atom or for the largest change of their potential in our DFT code, so they aren't typical. The Fermi level sets its charge. Its own images are removed by that model too, with the static permittivity and a charge that is fitted to the far atoms' levels. The PAW files are Cl_GW, Mo_sv, O and Si_GW. Where mixing didn't settle, a run went on by direct minimisation, and any error from FEXCP is that first try's.", "known_errors": "Against measurements, this study's HSE06 values (r²SCAN's at metals) were off on average by 0.32 eV (28.4%) in 55 shifts of atoms at interfaces or defects (with the right sign in 50 of the 51 of 0.3 eV or more), 0.33 eV (12.1%) in 16 shifts between layers (with the right sign in 16 of the 16 of 0.3 eV or more) and 0.42 eV (42% of a typical shift of 1 eV) in 38 lines counted from another element's or from a metal's Fermi level. Our marks are 25% with nine right signs in ten for each of the first two groups, and 0.5 eV for the third. By those, the first misses. Without GeO₂'s values, whose miss led us to change Ge's PAW file, the first group was 0.29 eV (26.6%) off, and the first misses. 49 more measured values have no calculated one. A measured peak's assignment to a bonding is itself often inferred, and some were measured on another shell, as Ga's and Ge's 3d. Of the shifts in the first two groups, Si's 36 were 0.20 eV (10.8%) off; O's 12 were 0.50 eV (32.1%) off. As a test of the frozen core, HSE06's shifts between gas molecules were set against all-electron ΔSCF in PySCF: Cl 2p was, on average over 2 shifts, 0.04 eV (4%) too large; Si 2p was, on average over 5 shifts, 0.26 eV (12%) too large; Mo 3d was, in one shift, 0.33 eV (7%) too large; O 1s was, on average over 15 shifts, 0.02 eV (1%) off. The oxide's binding energies include this model's interface dipole, and are probably too high: against 18 measurements, such stacks' barriers for electrons in our DFT code's HSE06 were 0.8 eV off on average (25%) with oxidised interfaces and 1.3 eV (42%) with stoichiometric ones, mostly too low. In r²SCAN, in two stacks on Ru, a 4 × 4 mesh of k-points lowered the metal's line by 0.12 to 0.13 eV, which can be most of a metal atom's shift, and six of the oxide's by up to 0.06 eV (6% of a shift of 1 eV). In four stacks, twice the area moved eight of the oxide's lines by −0.07 to +0.12 eV. It raised most those whose hole draws part of an electron into the oxide, as happens where the barrier is low. ", "notes": ["With the defect, Cl211 lies 2.2 Å from the site of O193, on which it was put; 8 bonds beyond the defect's own atoms have formed or broken, so the changes include a rearrangement of the stack.", "The far atoms' levels can show under 40% of a hole's charge, though it was seen to take little from the metal. Its value is then less sure, and doesn't count in a mean line. That is so in PBEsol for O190 with the defect."], "conventions": "A shift is positive where the binding energy is higher, and counts from a layer's mean line in the clean stack: Si 2p and O 1s from that of the amorphous SiO₂ and Mo 3d from that of the electrode. A mean line is that of the layer's regular inner atoms, with their mean initial state and the mean screening of up to three of them. In the oxide they are those 3 to 5.5 Å from the metal, which screens them more than it would a thick film, and so unevenly that this zero is uncertain by a few tenths of an eV. A shift's initial-state part is that of the core's Kohn–Sham level in the ground state, and its final-state part is the rest, which comes from how the hole is screened. Each binding energy is calculated as a difference from the same line in a gas, and put on an absolute scale by the measured Cl 2p₃/₂ at 207.22 eV in HCl (as given in Jolly, Lawrence Berkeley Laboratory report LBL-2565, 1974, on an old scale that is probably about 0.2 eV low), Si 2p at 107.3 eV in SiH₄ (as given in Ozaki, arXiv:1607.05544, 2016), Mo 3d₅/₂ at 233.9 eV in Mo(C₅H₅)₂H₂ (as given in Wiebelhaus, Inorg. Chem.) and O 1s at 539.9 eV in H₂O (as given in Huang, J. Chem. Theory Comput., 20, 7990, 2024). A shift uses no measured value. Bader charges are our DFT code's, in r²SCAN, without the hole. Atoms keep their numbers in the clean stack. A depth counts from the plane that divides two layers, which an interface's own atoms can lie on either side of. Added atoms follow the last. A change is an atom's binding energy with the defect, less its own in the clean stack. Places in Å count from the defect's centre, with z across the layers.", "mean_lines_of_the_clean_stack": [{"line": "Mo 3d", "layer": "electrode", "inner_atoms": 16, "of_which_a_hole_counts_in_the_mean": 1, "shift_eV": "the zero", "Mo 3d₅/₂ binding energy from the Fermi level, eV": {"r²SCAN": 228.07, "LAK": 228.12, "PBEsol": 228.13}, "standard_deviation_of_their_initial_state_shifts_in_PBEsol_eV": 0.02}, {"line": "Si 2p", "layer": "amorphous SiO₂", "inner_atoms": 18, "of_which_a_hole_counts_in_the_mean": 3, "shift_eV": "the zero", "standard_deviation_of_their_initial_state_shifts_in_PBEsol_eV": 0.18, "part of the line that is screening by the other layers, in the continuum model, eV": -0.5}, {"line": "O 1s", "layer": "amorphous SiO₂", "inner_atoms": 30, "of_which_a_hole_counts_in_the_mean": 3, "shift_eV": "the zero", "O 1s binding energy from the Fermi level, eV": {"r²SCAN": 532.41, "LAK": 532.46, "PBEsol": 532.4}, "standard_deviation_of_their_initial_state_shifts_in_PBEsol_eV": 0.21, "part of the line that is screening by the other layers, in the continuum model, eV": -0.65}], "the_same_atoms_in_the_clean_stack": [{"atom": "Si175", "place": "3.2 Å into the amorphous SiO₂ from the electrode's outer plane at interface 1", "bonds_angstrom": {"O190": 1.626, "O193": 1.634, "O106": 1.656, "O191": 1.675}, "bader_charge": 3.31, "Si 2p shift, eV": {"LAK": -0.8}, "parts_of_PBEsol's_shift_eV": {"initial_state": -0.16, "final_state": -0.56}, "Si 2p binding energy from the Fermi level, eV": {"r²SCAN": 102.92, "LAK": 103.07, "PBEsol": 102.71}, "its_gain_of_electrons_with_the_hole_in_r²SCAN": 0.02}, {"atom": "Mo79", "place": "in the electrode's outer plane at interface 1", "bonds_angstrom": {"O193": 2.187, "Mo59": 2.664, "Mo80": 2.668, "Mo78": 2.72, "Mo72": 2.738, "Mo62": 2.756, "Mo75": 2.838, "Mo76": 3.076, "Mo55": 3.111, "Mo64": 3.164, "Mo74": 3.176}, "bader_charge": 0.23, "Mo 3d shift, eV": {"r²SCAN": -0.08, "LAK": -0.09, "PBEsol": -0.09}, "parts_of_PBEsol's_shift_eV": {"initial_state": 0.07, "final_state": -0.16}, "Mo 3d₅/₂ binding energy from the Fermi level, eV": {"r²SCAN": 227.99, "LAK": 228.03, "PBEsol": 228.03}}, {"atom": "O190", "place": "3.3 Å into the amorphous SiO₂ from the electrode's outer plane at interface 1", "bonds_angstrom": {"Si175": 1.626, "Si161": 1.663}, "bond_angles_degrees": [123], "bader_charge": -1.67, "O 1s shift, eV": {"r²SCAN": -0.22, "LAK": -0.24, "PBEsol": -0.22}, "parts_of_PBEsol's_shift_eV": {"initial_state": 0.36, "final_state": -0.58}, "O 1s binding energy from the Fermi level, eV": {"r²SCAN": 532.19, "LAK": 532.22, "PBEsol": 532.19}, "its_gain_of_electrons_with_the_hole_in_r²SCAN": 0.0}], "with_the_defect": [{"place": "2.0 Å into the amorphous SiO₂ from the electrode's outer plane at interface 1", "new_bonds_angstrom": {"Mo7–O154": 2.26, "Mo11–O122": 2.51, "Mo72–Si175": 2.63, "Mo72–Cl211": 2.62, "Mo75–Si175": 2.64, "Mo76–Cl211": 2.44, "Mo77–Cl211": 2.59, "Mo78–O191": 2.29, "Mo79–Si175": 2.8, "Mo79–O191": 2.31}, "broken_bonds_angstrom": {"Si175–O191": 3.12}, "atoms_with_a_hole": [{"atom": "Cl211", "which": "added", "place": "2.0 Å into the amorphous SiO₂ from the electrode's outer plane at interface 1", "bonds_angstrom": {"Mo76": 2.44, "Mo77": 2.588, "Mo72": 2.621}, "bond_angles_degrees": [68, 69, 75], "bader_charge": -0.6, "Cl 2p₃/₂ binding energy from the Fermi level, eV": {"r²SCAN": 198.92, "LAK": 198.92, "PBEsol": 199.06}, "its_gain_of_electrons_with_the_hole_in_r²SCAN": -0.01}, {"atom": "Si175", "which": "3.3 Å from the defect's centre", "place": "2.4 Å into the amorphous SiO₂ from the electrode's outer plane at interface 1", "bonds_angstrom": {"O106": 1.664, "O190": 1.695, "Mo72": 2.629, "Mo75": 2.639, "Mo79": 2.8}, "bader_charge": 1.5, "Si 2p shift, eV": {"r²SCAN": -3.08, "LAK": -3.23, "PBEsol": -2.69}, "parts_of_PBEsol's_shift_eV": {"initial_state": -0.68, "final_state": -2.01}, "Si 2p binding energy from the Fermi level, eV": {"r²SCAN": 100.62, "LAK": 100.64, "PBEsol": 100.74}, "its_gain_of_electrons_with_the_hole_in_r²SCAN": 0.03, "change_eV": {"r²SCAN": -2.3, "LAK": -2.43, "PBEsol": -1.97}, "parts_of_PBEsol's_change_eV": {"initial_state": -0.52, "final_state": -1.45}}, {"atom": "Mo79", "which": "3.9 Å from the defect's centre", "place": "0.3 Å outside the electrode's outer plane at interface 1", "bonds_angstrom": {"O191": 2.307, "Mo75": 2.565, "Mo78": 2.708, "Mo72": 2.72, "Mo62": 2.767, "Si175": 2.8, "Mo80": 2.852, "Mo59": 2.927, "Mo74": 3.076, "Mo76": 3.22, "Mo55": 3.22, "Mo64": 3.302}, "bader_charge": 0.28, "Mo 3d shift, eV": {"r²SCAN": 0.03, "LAK": 0.02, "PBEsol": 0.04}, "parts_of_PBEsol's_shift_eV": {"initial_state": 0.18, "final_state": -0.14}, "Mo 3d₅/₂ binding energy from the Fermi level, eV": {"r²SCAN": 228.11, "LAK": 228.14, "PBEsol": 228.17}, "change_eV": {"r²SCAN": 0.12, "LAK": 0.11, "PBEsol": 0.14}, "parts_of_PBEsol's_change_eV": {"initial_state": 0.12, "final_state": 0.02}}, {"atom": "O190", "which": "3.6 Å from the defect's centre", "place": "3.2 Å into the amorphous SiO₂ from the electrode's outer plane at interface 1", "bonds_angstrom": {"Si161": 1.637, "Si175": 1.695}, "bond_angles_degrees": [102], "bader_charge": -1.67, "O 1s shift, eV": {"r²SCAN": -1.46, "LAK": -1.55, "PBEsol": -1.33}, "parts_of_PBEsol's_shift_eV": {"initial_state": -0.14, "final_state": -1.19}, "O 1s binding energy from the Fermi level, eV": {"r²SCAN": 530.94, "LAK": 530.91, "PBEsol": 531.07}, "its_gain_of_electrons_with_the_hole_in_r²SCAN": -0.03, "change_eV": {"r²SCAN": -1.24, "LAK": -1.31, "PBEsol": -1.12}, "parts_of_PBEsol's_change_eV": {"initial_state": -0.49, "final_state": -0.63}}], "near_atoms_angstrom": {"Cl211": [0.0, 0.0, 0.0], "Mo76": [1.06, -0.99, -1.96], "Mo77": [-1.68, -0.28, -1.95], "Mo72": [0.65, 1.85, -1.74], "O117": [-2.73, 0.84, -0.68], "Si175": [1.98, 2.67, 0.37], "O139": [-1.55, -1.14, 2.86], "Si161": [-0.45, 3.5, 0.07], "O190": [0.67, 3.28, 1.25], "O201": [0.3, -2.99, 2.05], "O87": [-2.04, -2.86, 0.98], "O185": [-2.65, 1.27, 2.18], "Mo73": [-2.11, 2.46, -1.85], "O110": [-2.02, 3.14, 0.45], "Si133": [-1.26, -2.68, 2.38], "O106": [2.81, 2.01, 1.65], "Mo66": [-1.46, -2.91, -2.06], "Mo79": [3.32, 1.29, -1.67]}, "PBEsol's initial-state changes of the near atoms' lines, with no hole, eV": {"Mo76 3d": 0.05, "Mo77 3d": 0.18, "Mo72 3d": -0.01, "O117 1s": -0.04, "Si175 2p": -0.52, "O139 1s": 0.03, "Si161 2p": -0.06, "O190 1s": -0.49, "O201 1s": 0.04, "O87 1s": 0.06, "O185 1s": 0.05, "Mo73 3d": -0.07, "O110 1s": 0.17, "Si133 2p": 0.01, "O106 1s": 0.22, "Mo66 3d": 0.01}}], "agreement_of_the_functionals_on_the_changes": {"margin": 0.1, "all methods": {"on_each_atom's_sign": {"agree": 3, "disagree": 0}, "on_each_pair's_order": {"agree": 3, "disagree": 0}}, "LAK against r²SCAN": {"on_each_atom's_sign": {"agree": 3, "disagree": 0}, "on_each_pair's_order": {"agree": 3, "disagree": 0}, "mean_difference": -0.07, "mean_absolute_difference_as_percent_of_the_mean_size": 5.7, "mean_absolute_difference_in_changes_between_atoms_as_percent_of_their_mean_size": 5.0}, "PBEsol against r²SCAN": {"on_each_atom's_sign": {"agree": 3, "disagree": 0}, "on_each_pair's_order": {"agree": 3, "disagree": 0}, "mean_difference": 0.157, "mean_absolute_difference_as_percent_of_the_mean_size": 12.8, "mean_absolute_difference_in_changes_between_atoms_as_percent_of_their_mean_size": 12.8}}, "median minutes for one hole on 32 CPUs, with each functional starting from the last one's orbitals": {"PBEsol": 9.0, "r²SCAN": 5.4, "LAK": 5.0}, "run_times": ["single points of the ground state in VASP, in PBEsol, then r²SCAN, then LAK, 2 runs (210 atoms): 865 to 1,301 s each on 32 vCPUs (AMD EPYC).", "single points with a core hole in VASP, in PBEsol, then r²SCAN, then LAK, 14 runs (210 atoms): 772 to 1,585 s each on 32 vCPUs (AMD EPYC, Intel Xeon)."]}